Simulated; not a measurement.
{"step": "Al(N(CH3)2)3Cl* → Al(N(CH3)2)2Cl* + N(CH3)2*", "face": "γ-TiAl(110)", "about": "Part of a network of reactions for the thermal atomic layer deposition of TiAl on itself. The slab was cut from the crystal at rev-vdW-DF2's lattice (a = 2.808, c = 4.064 Å), and is 8.4 Å thick, with its lowest 57% of atoms held and Al outermost. Its indices are those of the usual four-atom cell, whose a is √2 times that one. In rev-vdW-DF2 it had the lowest surface energy, by only 1 to 3%, of 8 endings of 5 low-index faces that aren't polar, each in its smallest cell, at chemical potentials midway between those of the film's equilibria with its two neighbouring solids. In rev-vdW-DF2's tests of this slab with Cl, CO and an adatom, a finer k-mesh than the energies' moved an energy of adsorption by up to 0.02 eV (1.3%), a wider cell (where the site was the same) by 0.02 eV (1.4%), and more held layers by 0.09 eV (6.0%), where the percentages are of those energies' mean size. The film is taken to be this form of the crystal, though it may grow in another, or be amorphous. The clean slab has no moment in rev-vdW-DF2, but r²SCAN+rVV10 has a magnetic state that is 5 meV an atom lower, which isn't used.", "method": "Plane-wave PAW DFT in our DFT code. rev-vdW-DF2 made the structures and vibrations, from starts that learned potentials proposed, and r²SCAN+rVV10, optB88-vdW and RPBE are single points on those structures. optB88-vdW is close kin to rev-vdW-DF2, so their agreement shows little, and RPBE has no dispersion, so it binds large fragments too weakly. A star marks what is adsorbed. Each fragment is alone in its cell on a clean face, where a film that grows is crowded and rough. Energies are electronic, with no zero-point energy unless they say so. The slab is Al64Ti48, with its lowest 64 atoms held, in a cell of 1.83 nm² by 27.5 Å, with a dipole correction. Its k-mesh is 2×2 shifted for structures and 2×2 shifted for energies, which are extrapolated from a Gaussian smearing of 0.2 eV. Each energy had a search for lower electronic states. rev-vdW-DF2's also tested for a magnet, and the other methods have spin only where it found one. Wavenumbers are with the slab held still, so by the reduced mass the stretch of a bond to one of its atoms is too low, by up to about half where that atom is much the lighter. Reactants and products are each at their lowest found, and apart, from runs that aren't among those timed here. Atoms count as bonded within 1.22 times the sum of their covalent radii plus 0.1 Å, and hollows of different stacking aren't told apart.", "search": "The learned potential PET-MAD began 18 scans and 40 guesses with the bonds half made, and refined the lowest, which it also tried at 24 other places. Another learned potential climbed from 32 copies of the lowest tops. DFT tried 2 of the lowest paths, and a lower one may exist. Moves between sites and conformers are taken to be faster than the step. One calculator jumped between all these structures, which is the likely cause of any warning on its trajectory's energy.", "known_errors": ["Against 15 barriers of small molecules on Ru, Rh, Ir and NiAl, derived from measurements (three are those of functionals that match molecular beams, one of them RPBE), the mean absolute error was 0.41 eV (46% of the mean size) in rev-vdW-DF2, 0.50 (55%) in r²SCAN+rVV10, 0.35 (39%) in optB88-vdW and 0.16 (18%) in RPBE. On average rev-vdW-DF2 put the 7 from the gas 0.56 eV (77%) too low, the 5 splittings on the surface 0.29 eV (31%) too low and the 3 recombinations 0.28 eV (22%) too high. In rev-vdW-DF2, 29 differences between them of over 0.2 eV (0.87 on average) were 58% off, and 86% had the right sign. So rev-vdW-DF2 missed our pass mark (0.2 eV and 25%, with differences under 50% off and 85% right in sign). RPBE met it. Trends between faces are barely tested. No measured case had a halogen, a precursor or a large ligand, or was on Mo or a silicide.", "In all 26 whole reactions that were checked against tabulated enthalpies (of metal halides, carbonyls and RuO₄), all four methods put the way from the gaseous precursor to the film too far uphill, by a mean 1.6 to 1.9 eV a molecule (47% to 57% of the mean size). Their spread doesn't show this error, and how it's shared among the steps is unknown.", "A random 162 steps were searched again on PET-MAD alone, about three times as hard and from another seed. In rev-vdW-DF2 its top was over 0.1 eV lower (about 14% of a typical barrier) in 24, and that much higher in 11. Only 10 of the lower ones were converged saddles that lead to the products, and those were at most 0.5 eV lower.", "As a test of the program alone, VASP made r²SCAN+rVV10 single points on the same structures for 1099 steps of smaller fragments without spin. Its barriers differed from our DFT code's by a mean 0.004 eV (0.6% of their mean size), and by at most 0.03."], "outcome": "The top is a saddle that was converged on DFT's forces, with a negative curvature along its mode. DFT relaxations from its two sides gave the structures before and after it. Those could stop at 0.05 eV/Å, so either may be a shelf and no true minimum.", "top_above_the_reactants_eV": {"rev-vdW-DF2": 0.59, "r²SCAN+rVV10": 0.63, "optB88-vdW": 0.63, "RPBE": 0.57, "range": "0.06 eV, 10% of their mean size (0.04 eV without RPBE)"}, "reaction_energy_eV": {"rev-vdW-DF2": -0.56, "r²SCAN+rVV10": -0.56, "optB88-vdW": -0.46, "RPBE": -0.68, "range": "0.22 eV, 39% of their mean size (0.10 eV without RPBE)", "signs": "agree"}, "rates": {"about": "By transition-state theory, at kT/h over the highest in free energy of the top and the two sides, with no tunnelling, diffusion or count of equivalent paths. Where two fragments meet, a constant is per site, and is to be multiplied by both coverages. The adsorbate's atoms vibrate harmonically on a rigid slab, with imaginary modes and those under 50 cm⁻¹ raised to that, which understates the entropy of what is loosely bound.", "°C": [200, 300, 400], "forward": {"rev-vdW-DF2_zero_point_change_to_the_top_eV": -0.06, "rev-vdW-DF2_prefactor_over_the_top_at_300_°C_per_s": "7.6e+12", "log10_rate_constant_per_s": {"rev-vdW-DF2": [7.3, 8.3, 9.0], "r²SCAN+rVV10": [6.8, 7.9, 8.7], "optB88-vdW": [6.8, 7.9, 8.6], "RPBE": [7.5, 8.5, 9.2], "range": [0.7, 0.6, 0.6], "range_without_RPBE": [0.5, 0.4, 0.4]}}, "backward": {"rev-vdW-DF2_zero_point_change_to_the_top_eV": -0.02, "rev-vdW-DF2_prefactor_over_the_top_at_300_°C_per_s": "2.5e+12", "log10_rate_constant_per_s": {"rev-vdW-DF2": [0.4, 2.5, 4.0], "r²SCAN+rVV10": [-0.1, 2.1, 3.6], "optB88-vdW": [0.9, 2.9, 4.3], "RPBE": [-0.7, 1.6, 3.2], "range": [1.6, 1.3, 1.1], "range_without_RPBE": [1.0, 0.8, 0.7]}}}, "in_rev-vdW-DF2": {"apart": {"Al(N(CH3)2)3Cl*": "Al to 1 Al; N to 1 Al (×3)", "Al(N(CH3)2)2Cl*": "Al to 4 Al and 1 Ti; N to 1 Al (×2)", "N(CH3)2*": "N to 2 Al"}, "along_the_path": {"before": {"eV_against_the_top_on_the_structures_mesh": -0.59, "parting_Al1–N6_Å": 2.01, "bonded": "Al to 1 Al; N to 1 Al (×3)"}, "top": {"eV_against_the_top_on_the_structures_mesh": 0.0, "parting_Al1–N6_Å": 2.9, "bonded": "Al to 2 Al; N to 1 Al (×3)"}, "after": {"eV_against_the_top_on_the_structures_mesh": -0.17, "parting_Al1–N6_Å": 3.84, "bonded": "Al to 2 Al and 1 Ti; N to 1 Al (×3)"}}, "at_the_top": {"bonds_to_the_slab_Å": {"Al1–Al(s)": [2.85, 2.94], "N6–Al(s)": [1.88], "N15–Al(s)": [2.0], "N24–Al(s)": [2.0]}, "own_bonds_Å": {"C2–N6": 1.46, "N6–C7": 1.46, "Al1–N15": 1.97, "C11–N15": 1.48, "N15–C16": 1.48, "Al1–N24": 2.0, "C20–N24": 1.49, "N24–C25": 1.48, "Al1–Cl29": 2.2}, "bader_charge_e": -1.6, "bader_charges_e": {"Al1": 1.82, "C2": 0.33, "N6": -1.36, "C7": 0.33, "C11": 0.29, "N15": -1.52, "C16": 0.28, "C20": 0.29, "N24": -1.5, "C25": 0.28, "Cl29": -0.8}, "work_function_eV": {"clean": 4.27, "with_it": 4.19}, "largest_move_of_a_slab_atom_Å": 0.34, "wavenumbers_cm-1": "78i 60 68 69 88 124 128 146 156 166 171 190 199 209 217 230 241 245 254 261 290 296 300 313 347 368 375 413 464 489 506 515 530 877 890 916 1006 1018 1026 1061 1067 1073 1082 1095 1100 1117 1131 1135 1195 1203 1205 1374 1375 1379 1390 1402 1403 1407 1409 1410 1423 1425 1426 1430 1435 1444 1446 1455 1465 2833 2854 2858 2862 2890 2909 2911 2915 2948 2952 2956 2963 2965 2969 2991 3019 3031 3051", "structure_Å": "Al1 0.00 0.00 2.16; C2 2.11 2.74 2.76; H3 2.89 3.52 2.61; H4 1.18 3.13 2.30; H5 1.92 2.64 3.85; N6 2.50 1.46 2.19; C7 3.60 0.92 2.99; H8 3.26 0.71 4.02; H9 4.44 1.64 3.05; H10 3.99 -0.01 2.56; C11 -0.33 -2.87 2.95; H12 -1.32 -3.00 2.50; H13 0.16 -3.86 2.92; H14 -0.44 -2.55 4.00; N15 0.48 -1.91 2.17; C16 1.88 -2.04 2.64; H17 1.95 -1.76 3.71; H18 2.54 -1.40 2.05; H19 2.22 -3.09 2.53; C20 -2.82 -0.79 2.98; H21 -3.87 -0.45 2.96; H22 -2.80 -1.81 2.57; H23 -2.46 -0.81 4.02; N24 -2.00 0.13 2.15; C25 -2.35 1.50 2.59; H26 -1.76 2.25 2.04; H27 -2.17 1.61 3.67; H28 -3.42 1.71 2.39; Cl29 0.26 0.49 4.28; Al(s) -2.17 -0.26 0.20; Al(s) 0.23 -2.05 0.19; Al(s) 2.46 1.22 0.33"}}, "notes": ["Whatever has over nine atoms other than H is in a wider cell than the rest. Each energy is taken against its own cell's clean slab."], "run_times": ["a search for a fragment's poses with the learned potential PET-MAD (141 atoms): 1,342 s on 16 vCPUs (AMD EPYC).", "a search for a step's saddles with the learned potential PET-MAD (141 atoms): 1,547 s on 16 vCPUs (AMD EPYC).", "rev-vdW-DF2 search for a saddle and its ends in our DFT code, with the learned potential PET-MAD choosing the steps (141 atoms): 1,845 s on 16 vCPUs (Intel Xeon).", "rev-vdW-DF2 relaxation of a slab in our DFT code (112 atoms): 58 s on 16 vCPUs (AMD EPYC).", "rev-vdW-DF2 single point on a slab in our DFT code, with a search for lower electronic states, 3 runs (112 to 141 atoms): 32 to 656 s each on 16 vCPUs (AMD EPYC).", "r²SCAN+rVV10 single point on a slab in our DFT code, with a search for lower electronic states, 2 runs (112 to 141 atoms): 96 to 220 s each on 16 vCPUs (AMD EPYC, Intel Xeon).", "optB88-vdW single point on a slab in our DFT code, with a search for lower electronic states, 2 runs (112 to 141 atoms): 53 to 79 s each on 16 vCPUs (AMD EPYC, Intel Xeon).", "RPBE single point on a slab in our DFT code, with a search for lower electronic states, 2 runs (112 to 141 atoms): 35 to 40 s each on 16 vCPUs (AMD EPYC).", "searches for saddles and their ends with a learned potential, and not DFT (141 atoms): 22 s on one shared H100.", "rev-vdW-DF2 force constants of an adsorbate by finite differences in our DFT code, 5 runs (141 atoms): 915 to 3,213 s each on 16 vCPUs (AMD EPYC, Intel Xeon)."]}